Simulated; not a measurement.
{"step": "Al(Me-amd)(CH3)* → Al(CH3)* + Me-amd*", "abbreviations": {"Me-amd": "N,N'-dimethylacetamidinate, C4H9N2"}, "face": "θ-CuAl₂(001)", "about": "Part of a network of reactions for the thermal atomic layer deposition of CuAl2 on itself. The slab was cut from the crystal at rev-vdW-DF2's lattice (a = 6.044, c = 4.870 Å), and is 7.1 Å thick, with its lowest 55% of atoms held and Al outermost. In rev-vdW-DF2 it had the lowest surface energy of 29 endings of 9 low-index faces that aren't polar, each in its smallest cell, at chemical potentials midway between those of the film's equilibria with its two neighbouring solids. In rev-vdW-DF2's tests of this slab with Cl, CO and an adatom, a finer k-mesh than the energies' moved an energy of adsorption by up to 0.07 eV (5.8%), a wider cell (where the site was the same) by 0.02 eV (1.8%), and more held layers by 0.10 eV (8.0%), where the percentages are of those energies' mean size. The film is taken to be this form of the crystal, though it may grow in another, or be amorphous.", "method": "Plane-wave PAW DFT in our DFT code. rev-vdW-DF2 made the structures and vibrations, from starts that learned potentials proposed, and r²SCAN+rVV10, optB88-vdW and RPBE are single points on those structures. optB88-vdW is close kin to rev-vdW-DF2, so their agreement shows little, and RPBE has no dispersion, so it binds large fragments too weakly. A star marks what is adsorbed. Each fragment is alone in its cell on a clean face, where a film that grows is crowded and rough. Energies are electronic, with no zero-point energy unless they say so. The slab is Al64Cu24, with its lowest 48 atoms held, in a cell of 1.46 nm² by 25 Å, with a dipole correction. Its k-mesh is 3×3 for structures and 3×3 for energies, which are extrapolated from a Gaussian smearing of 0.2 eV. Each energy had a search for lower electronic states. rev-vdW-DF2's also tested for a magnet, and the other methods have spin only where it found one. Wavenumbers are with the slab held still, so by the reduced mass the stretch of a bond to one of its atoms is too low, by up to about half where that atom is much the lighter. Reactants and products are each at their lowest found, and apart, from runs that aren't among those timed here. Atoms count as bonded within 1.22 times the sum of their covalent radii plus 0.1 Å, and hollows of different stacking aren't told apart.", "search": "The learned potential PET-MAD began 32 scans, and refined the lowest, which it also tried at 24 other places. Another learned potential climbed from 32 copies of the lowest tops. DFT tried 4 of the lowest paths, and a lower one may exist. Moves between sites and conformers are taken to be faster than the step. One calculator jumped between all these structures, which is the likely cause of any warning on its trajectory's energy.", "known_errors": ["Against 15 barriers of small molecules on Ru, Rh, Ir and NiAl, derived from measurements (three are those of functionals that match molecular beams, one of them RPBE), the mean absolute error was 0.41 eV (46% of the mean size) in rev-vdW-DF2, 0.50 (55%) in r²SCAN+rVV10, 0.35 (39%) in optB88-vdW and 0.16 (18%) in RPBE. On average rev-vdW-DF2 put the 7 from the gas 0.56 eV (77%) too low, the 5 splittings on the surface 0.29 eV (31%) too low and the 3 recombinations 0.28 eV (22%) too high. In rev-vdW-DF2, 29 differences between them of over 0.2 eV (0.87 on average) were 58% off, and 86% had the right sign. So rev-vdW-DF2 missed our pass mark (0.2 eV and 25%, with differences under 50% off and 85% right in sign). RPBE met it. Trends between faces are barely tested. No measured case had a halogen, a precursor or a large ligand, or was on Mo or a silicide.", "In all 26 whole reactions that were checked against tabulated enthalpies (of metal halides, carbonyls and RuO₄), all four methods put the way from the gaseous precursor to the film too far uphill, by a mean 1.6 to 1.9 eV a molecule (47% to 57% of the mean size). Their spread doesn't show this error, and how it's shared among the steps is unknown.", "A random 162 steps were searched again on PET-MAD alone, about three times as hard and from another seed. In rev-vdW-DF2 its top was over 0.1 eV lower (about 14% of a typical barrier) in 24, and that much higher in 11. Only 10 of the lower ones were converged saddles that lead to the products, and those were at most 0.5 eV lower.", "As a test of the program alone, VASP made r²SCAN+rVV10 single points on the same structures for 1099 steps of smaller fragments without spin. Its barriers differed from our DFT code's by a mean 0.004 eV (0.6% of their mean size), and by at most 0.03."], "outcome": "The top is a saddle that was converged on DFT's forces, with a negative curvature along its mode. DFT relaxations from its two sides gave the structures before and after it. Those could stop at 0.05 eV/Å, so either may be a shelf and no true minimum.", "top_above_the_reactants_eV": {"rev-vdW-DF2": 0.54, "r²SCAN+rVV10": 0.55, "optB88-vdW": 0.59, "RPBE": 0.29, "range": "0.30 eV, 61% of their mean size (0.05 eV without RPBE)"}, "reaction_energy_eV": {"rev-vdW-DF2": 0.3, "r²SCAN+rVV10": 0.23, "optB88-vdW": 0.4, "RPBE": -0.17, "range": "0.57 eV, 207% of their mean size (0.17 eV without RPBE)", "signs": "differ, but only by RPBE's"}, "rates": {"about": "By transition-state theory, at kT/h over the highest in free energy of the top and the two sides, with no tunnelling, diffusion or count of equivalent paths. Where two fragments meet, a constant is per site, and is to be multiplied by both coverages. The adsorbate's atoms vibrate harmonically on a rigid slab, with imaginary modes and those under 50 cm⁻¹ raised to that, which understates the entropy of what is loosely bound.", "°C": [200, 300, 400], "forward": {"rev-vdW-DF2_zero_point_change_to_the_top_eV": 0.01, "rev-vdW-DF2_prefactor_over_the_top_at_300_°C_per_s": "6.2e+13", "log10_rate_constant_per_s": {"rev-vdW-DF2": [7.9, 9.0, 9.8], "r²SCAN+rVV10": [7.8, 8.9, 9.7], "optB88-vdW": [7.3, 8.5, 9.4], "RPBE": [10.6, 11.2, 11.6], "range": [3.3, 2.7, 2.2], "range_without_RPBE": [0.6, 0.5, 0.4]}}, "backward": {"rev-vdW-DF2_zero_point_change_to_the_top_eV": 0.0, "rev-vdW-DF2_prefactor_over_the_top_at_300_°C_per_s": "3.5e+11", "log10_rate_constant_per_s": {"rev-vdW-DF2": [9.0, 9.4, 9.7], "r²SCAN+rVV10": [8.2, 8.8, 9.2], "optB88-vdW": [9.5, 9.9, 10.1], "RPBE": [6.7, 7.5, 8.1], "range": [2.8, 2.4, 2.0], "range_without_RPBE": [1.3, 1.1, 0.9]}}}, "in_rev-vdW-DF2": {"apart": {"Al(Me-amd)(CH3)*": "Al to 3 Al; N to 1 Al (×2); C to 1 Al", "Al(CH3)*": "Al to 4 Al and 1 Cu", "Me-amd*": "N to 1 Al (×2)"}, "along_the_path": {"before": {"eV_against_the_top_on_the_structures_mesh": -0.08, "parting_Al1–N16_Å": 2.17, "bonded": "Al to 3 Al; N to 1 Al (×2)"}, "top": {"eV_against_the_top_on_the_structures_mesh": 0.0, "parting_Al1–N16_Å": 2.77, "bonded": "Al to 3 Al; N to 1 Al (×2)"}, "after": {"eV_against_the_top_on_the_structures_mesh": -0.32, "parting_Al1–N16_Å": 4.41, "bonded": "Al to 4 Al and 1 Cu; N to 1 Al (×2)"}}, "at_the_top": {"bonds_to_the_slab_Å": {"Al1–Al(s)": [2.53, 2.55, 3.02], "N10–Al(s)": [1.96], "N16–Al(s)": [1.97]}, "own_bonds_Å": {"Al1–C2": 1.98, "C6–N10": 1.47, "N10–C11": 1.34, "C11–C12": 1.51, "C11–N16": 1.35, "N16–C17": 1.47}, "bader_charge_e": -0.85, "bader_charges_e": {"Al1": 0.85, "C2": -0.7, "C6": 0.31, "N10": -1.35, "C11": 0.99, "C12": 0.01, "N16": -1.38, "C17": 0.3}, "work_function_eV": {"clean": 4.06, "with_it": 3.31}, "largest_move_of_a_slab_atom_Å": 0.48, "wavenumbers_cm-1": "41i 56 70 79 105 111 123 128 137 190 204 215 222 230 240 258 304 358 429 517 562 592 612 620 622 819 957 1003 1022 1077 1087 1106 1127 1143 1150 1343 1363 1372 1394 1398 1407 1414 1432 1438 1439 1447 1463 1494 2907 2908 2922 2953 2970 2970 2989 2990 2999 3005 3024 3068", "structure_Å": "Al1 0.00 0.00 1.85; C2 0.34 -0.67 3.69; H3 -0.22 -1.59 3.90; H4 1.42 -0.90 3.79; H5 0.10 0.09 4.45; C6 -3.23 -3.03 3.06; H7 -2.51 -3.00 3.89; H8 -4.24 -3.20 3.46; H9 -2.98 -3.90 2.43; N10 -3.15 -1.82 2.23; C11 -3.07 -0.64 2.85; C12 -3.36 -0.54 4.32; H13 -2.43 -0.51 4.91; H14 -3.92 0.38 4.55; H15 -3.95 -1.39 4.67; N16 -2.71 0.48 2.18; C17 -2.66 1.75 2.92; H18 -2.09 1.65 3.86; H19 -2.15 2.49 2.30; H20 -3.67 2.13 3.15; Al(s) -0.60 -1.49 -0.13; Al(s) 0.55 1.83 0.19; Al(s) -2.48 0.57 0.22; Al(s) -3.43 -2.23 0.33"}}, "run_times": ["a search for a fragment's poses with the learned potential PET-MAD (108 atoms): 1,035 s on 16 vCPUs (AMD EPYC).", "a search for a step's saddles with the learned potential PET-MAD (108 atoms): 1,459 s on 16 vCPUs (AMD EPYC).", "rev-vdW-DF2 search for a saddle and its ends in our DFT code, with the learned potential PET-MAD choosing the steps, 2 runs (108 atoms): 780 to 1,161 s each on 16 vCPUs (AMD EPYC).", "rev-vdW-DF2 relaxation of a slab in our DFT code (88 atoms): 45 s on 16 vCPUs (AMD EPYC).", "rev-vdW-DF2 single point on a slab in our DFT code, with a search for lower electronic states, 3 runs (88 to 108 atoms): 29 to 250 s each on 16 vCPUs (AMD EPYC).", "r²SCAN+rVV10 single point on a slab in our DFT code, with a search for lower electronic states, 2 runs (88 to 108 atoms): 112 to 223 s each on 16 vCPUs (AMD EPYC).", "optB88-vdW single point on a slab in our DFT code, with a search for lower electronic states, 2 runs (88 to 108 atoms): 32 to 96 s each on 16 vCPUs (AMD EPYC).", "RPBE single point on a slab in our DFT code, with a search for lower electronic states, 2 runs (88 to 108 atoms): 34 to 64 s each on 16 vCPUs (AMD EPYC).", "searches for saddles and their ends with a learned potential, and not DFT (108 atoms): 16 s on one shared H100.", "rev-vdW-DF2 force constants of an adsorbate by finite differences in our DFT code, 4 runs (108 atoms): 804 to 1,223 s each on 16 vCPUs (AMD EPYC)."]}